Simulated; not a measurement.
{"formula": "CaBe13", "space_group": "Fm-3c", "property": "electron–phonon coupling and superconductivity", "method": {"name": "Harmonic phonons and their coupling to the electrons by linear response in r²SCAN, without spin–orbit coupling, and then the isotropic Eliashberg equations, with an assumed μ* of 0.13, the conventional value (arXiv:cond-mat/9604124), which we take at the phonons' root mean square energy", "program": "dft", "known_error": "In our tests on 39 superconductors it gave 0.3 to 5.5 times the measured transition temperature, and typically 1.3 times, on 20 its λ was typically 1.5 times the value inferred from experiment, and a few metals that hardly superconduct, or don't, got transitions of up to 12 K."}, "notes": ["The mesh of phonons stands for a supercell 14 Å wide. The electrons' smearing of 0.4 eV, with which the phonons were calculated, can hide a weak charge-density wave. For the sums over the Fermi surface, the phonons and their coupling were interpolated onto a much denser mesh.", "A transition temperature of zero means that none was found down to 0.1 K."], "caution": "Some of these results are doubtful; see the notes after them.", "structure": {"cell": {"a": 10.247}, "sites": [["Ca", "8a", 0.25, 0.25, 0.25], ["Be", "8b", 0, 0, 0], ["Be", "96i", 0, 0.1119, 0.1766]], "relaxed_in": "r²SCAN", "starting_structure": "a calculated one from the Materials Project"}, "values": {"electron_phonon_coupling_lambda": 0.19, "lambda_by_the_element_that_moves": {"Ca": 0.01, "Be": 0.18}, "three_lowest_branches_share_of_lambda_percent": 4, "most_strongly_coupled_share_of_the_zone_that_gives_half_of_lambda_percent": 41, "superconducting_temperature_K": 0.0, "superconducting_temperature_at_other_mu_star_K": {"0.10": 0, "0.16": 0}, "superconducting_temperature_anisotropic_K": 0.0, "sommerfeld_coefficient_with_phonon_enhancement_mJ_per_K2_per_mol_of_formula_units": 4.1, "states_of_both_spins_at_fermi_level_per_eV_per_atom": 0.1, "plasma_energy_eV": 3.1, "root_mean_square_fermi_speed_1e6_m_per_s": 0.58, "coupling_weighted_logarithmic_mean_phonon_energy_meV": 55, "coupling_weighted_root_mean_square_phonon_energy_meV": 61, "lambda_times_mean_square_phonon_energy_meV2": 720, "phonon_energy_below_which_half_of_lambda_lies_meV": 60, "highest_phonon_energy_meV": 89}, "ground_state": {"method": "r²SCAN", "program": "dft", "energy_above_hull_meV_per_atom": 0, "magnetic_order": "none"}, "notes_on_the_results": {"notes": ["With an eighth of the points on the mesh for the Fermi surface, λ comes out 1% lower. The full mesh's density of states is within 3% of the converged one. The phonons' own mesh wasn't refined."]}, "run_times": {"this_property": ["r²SCAN single point, 2 runs (28 atoms): 5 s (7×7×7 k-mesh) and 7 s (4×4×4 k-mesh) on 4 vCPUs (AMD EPYC).", "r²SCAN relaxation (28 atoms, 5×5×5 k-mesh, 2 steps): 4 s on 16 vCPUs (Intel Xeon).", "r²SCAN DFPT electron–phonon coupling with its ground state, Boltzmann resistivity and Eliashberg equations (28 atoms, 4×4×4 k-mesh, 2×2×2 q-mesh, 12×12×12 fine k- and q-mesh): 15 min on 16 vCPUs (AMD EPYC).", "Together these used 4.0 vCPU-hours."]}}